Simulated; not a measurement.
{"formula": "RhIrZnIn", "space_group": "F-43m", "property": "optical response and colour of a metal", "method": {"name": "r²SCAN", "program": "dft", "known_error": "In our tests on 21 metals, its reflectance near 633 nm missed the measured one by 4 percentage points in the median, but by 19 to 28 in copper, TiN and AuAl₂, and in an earlier test by 38 in VN."}, "notes": ["The spectrum is that of independent particles, without local fields or spin–orbit coupling. The free electrons' damping isn't calculated, but taken as 0.1 eV. The transitions between bands are smeared by 0.1 eV, and their lifetimes, which would smooth peaks and dips, are left out.", "A reflectance is a flat surface's at normal incidence, and the colour is that of its mirror reflection in daylight. They and ε are means over polarisations. The film is free-standing and has that mean ε, and the sunlight is AM1.5G. The sphere is far smaller than the wavelength, and a value for a range is a mean over photon energy.", "The lowest plasmon is taken as the first energy at which ε₁ rises through zero with an ε₂ under 2, or under 5 if that zero is sharp. The strongest peak of energy loss can lie far higher. Over 8 eV ε₁ often grazes zero, so the plasmon can be many eV wide, and another zero could have counted. Its energy hasn't been tested against measurement."], "values": {"unscreened_plasma_energy_of_free_electrons_eV": 6.03, "lowest_plasmon_eV": 17.8, "interband_onset_eV": null, "reflectance_percent": {"450 nm": 50, "550 nm": 52, "633 nm": 52, "650 nm": 52}, "permittivity_at_633_nm": {"ε1": 0.03, "ε2": 18}, "interband_ε2": {"0.5 eV": 15, "0.75 eV": 14, "1 eV": 16, "1.25 eV": 18, "1.5 eV": 18, "2 eV": 17, "3 eV": 11, "5 eV": 4.2}, "colour_CIELAB": {"L*": 77, "a*": -2, "b*": 2, "C*": 3}, "sunlight_absorbed_by_an_opaque_piece_percent": 42, "daylight_through_a_10_nm_film_percent": 26, "absorption_of_a_small_sphere_in_water_um2_per_um3": {"400 to 700 nm": 18, "700 to 1350 nm": 7.2}, "mean_interband_ε2_from_800_to_2500_nm": 16}, "structure": {"cell": {"a": 6.221}, "sites": [["Rh", "4a", 0, 0, 0], ["Ir", "4b", 0.5, 0.5, 0.5], ["Zn", "4c", 0.25, 0.25, 0.25], ["In", "4d", 0.75, 0.75, 0.75]], "relaxed_in": "r²SCAN", "starting_structure": "a calculated one from the Alexandria database"}, "ground_state": {"method": "r²SCAN", "program": "dft", "energy_above_hull_meV_per_atom": 35, "magnetic_order": "none"}, "notes_on_the_results": {"notes": ["The mean ε₁ first rises through zero at 1.78 eV, but with an ε₂ of 18 that is too damped to count as a plasmon. The lowest zero that is sharp, or has little loss, is the plasmon at 17.80 eV.", "Up to 8 eV, the mean ε₂ of the transitions between bands has local peaks of 18 at 1.4 eV and 9.5 at 5.8 eV. It is already over 1 at 0.3 eV, the lowest energy that is looked at, so no onset is given. A clear window, in which it stays under 1 just above the plasmon, is looked for only where the plasmon lies under 5 eV.", "Between 0.5 and 5 eV, a small sphere of it in water absorbs with its most prominent peak at 4.24 eV, where its cross-section for each volume is 62 μm² per μm³ and ε is −0.43 + 5.6i. The sphere's plasmon needs ε₁ near −3.5 and a small ε₂."]}, "run_times": {"this_property": ["r²SCAN single point with independent-particle optics (4 atoms, 1,024 k-points, 60 bands, k·p interpolation between the k-points): 32 s on 4 vCPUs (AMD EPYC)."]}}